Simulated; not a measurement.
{"formula": "Ba7La", "space_group": "Fm-3m", "property": "relaxed structure and formation energy", "method": {"name": "r²SCAN", "program": "dft", "known_error": "On alloys and other crystals with few anions or none in our tests, it missed measured formation enthalpies by 0.05 eV per atom and volumes by 1.5% on average. Its competing phases and elements may have used any of our builds. Put on one zero, their energies agreed within 0.13 meV per atom in nine of ten, but about one magnetic run in fifty ended in another state."}, "notes": ["A learned potential took the relaxation's first steps, and DFT finished it. No distortion of lower symmetry was looked for, except any that an order of spins or orbitals brings, so the crystal may be unstable against one.", "The hull is built from a list of measured and predicted phases of these elements, in the same method. Most of those were relaxed by a learned potential and then loosely by DFT, which in a few left the potential's cell as it was.", "The states at the Fermi level are averaged over about 0.1 eV.", "A label such as Ba1 counts that element's sites, in the structure's order.", "Our list of phases has no other structure of this formula, so none was compared.", "r²SCAN can give a metal moments that are too large, or that the real one lacks, and can choose the wrong order."], "caution": "Some of these results are doubtful; see the notes after them.", "values": {"formation_energy_eV_per_atom": 0.079, "energy_above_hull_meV_per_atom": 79, "cohesive_energy_eV_per_atom": 2.19, "band_gap_eV": 0.0, "states_at_fermi_level_per_eV_per_atom": 0.97, "unenhanced_sommerfeld_coefficient_mJ_per_K2_per_mol_of_atoms": 2.3, "density_g_per_cm3": 3.71, "volume_Å3_per_atom": 61.62, "magnetic_order": "ferromagnetic", "kind_of_order_is_decided_in_this_method": false, "net_moment_μB_per_formula_unit": 1.16, "dimensions_of_bonding": 3, "is_polar": false, "nearest_neighbours_Å": {"Ba–Ba": 4.43, "Ba–La": 4.43}, "neighbours": {"Ba1": "12 Ba at 4.43 Å [cuboctahedron]", "Ba2": "10 Ba at 4.43 Å and 2 La at 4.43 Å [cuboctahedron]", "La": "12 Ba at 4.43 Å [cuboctahedron]"}, "lowest_mixture_of_other_formulas": [{"formula": "Ba", "share_of_atoms": 0.875}, {"formula": "La", "share_of_atoms": 0.125}], "energy_above_that_mixture_meV_per_atom": 79}, "structure": {"cell": {"a": 12.54}, "sites": [["Ba", "4a", 0, 0, 0], ["Ba", "24d", 0, 0.25, 0.25], ["La", "4b", 0.5, 0.5, 0.5]], "relaxed_in": "r²SCAN", "before_relaxation": {"source": "a calculated one from the Alexandria database", "space_group": "Fm-3m", "cell": {"a": 12.305}, "sites": [["Ba", "4a", 0, 0, 0], ["Ba", "24d", 0, 0.25, 0.25], ["La", "4b", 0.5, 0.5, 0.5]]}}, "notes_on_the_results": {"notes": ["The formation energy is relative to bcc Ba and double hcp La.", "The magnetic order is undecided, since the lowest states are too close to rank with confidence."]}, "run_times": {"relaxation_and_ground_state": ["The learned potential PET-MAD, first guess at the structure, which DFT may not use (8 atoms): 15 s on 4 vCPUs (AMD EPYC).", "r²SCAN single point, 4 runs: from 5 s (8 atoms, 4×4×4 k-mesh, light settings) to 47 s (16 atoms, 32 k-points, spin-polarised, light settings) on 4 vCPUs (AMD EPYC), summing to 78 s.", "r²SCAN single point, 2 runs (spin-polarised, light settings): 19 s (16 atoms, 32 k-points) and 33 s (32 atoms, 16 k-points) on 16 vCPUs.", "r²SCAN relaxation, 4 runs (spin-polarised): from 14 s (8 atoms, 5×5×5 k-mesh, 4 steps) to 43 s (16 atoms, 108 k-points, 2 steps) on 16 vCPUs (AMD EPYC), summing to 1.9 min.", "r²SCAN single point with band energies, 3 runs (8 atoms, 6×6×6 k-mesh, spin-polarised): from 18 s (bands at 32 k-points) to 33 s (bands at 57 k-points) on 16 vCPUs, summing to 76 s.", "Together these used 71 vCPU-minutes."]}}